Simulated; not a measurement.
{"step": "CH3C(CH)OH* → CH3C(CH)O* + H*", "face": "Ru(10-15)", "about": "Part of a network of reactions for the thermal atomic layer deposition of Ru on itself. The slab was cut from the crystal at rev-vdW-DF2's lattice (a = 2.711, c = 4.276 Å), and is 7.2 Å thick, with its lowest 50% of atoms held. It has narrow (0001) terraces, between steps of both close-packed sorts. In rev-vdW-DF2's tests of this slab with Cl, CO and an adatom, a finer k-mesh than the energies' moved an energy of adsorption by up to 0.01 eV (0.6%), a wider cell (where the site was the same) by 0.01 eV (0.6%), and more held layers by 0.13 eV (7.0%), where the percentages are of those energies' mean size.", "method": "Plane-wave PAW DFT in our DFT code. rev-vdW-DF2 made the structures and vibrations, from starts that learned potentials proposed, and r²SCAN+rVV10, optB88-vdW and RPBE are single points on those structures. optB88-vdW is close kin to rev-vdW-DF2, so their agreement shows little, and RPBE has no dispersion, so it binds large fragments too weakly. A star marks what is adsorbed. Each fragment is alone in its cell on a clean face, where a film that grows is crowded and rough. Energies are electronic, with no zero-point energy unless they say so. The slab is Ru80, with its lowest 40 atoms held, in a cell of 1.35 nm² by 25 Å, with a dipole correction. Its k-mesh is 2×2 shifted for structures and 3×3 for energies, which are extrapolated from a Gaussian smearing of 0.2 eV. Each energy had a search for lower electronic states. rev-vdW-DF2's also tested for a magnet, and the other methods have spin only where it found one. Wavenumbers are with the slab held still, so by the reduced mass the stretch of a bond to one of its atoms is too low, by up to about half where that atom is much the lighter. Reactants and products are each at their lowest found, and apart, from runs that aren't among those timed here. Atoms count as bonded within 1.22 times the sum of their covalent radii plus 0.1 Å, and hollows of different stacking aren't told apart.", "search": "The learned potential PET-MAD began 18 scans and 40 guesses with the bonds half made, and refined the lowest, which it also tried at 24 other places. Another learned potential climbed from 32 copies of the lowest tops. DFT tried 3 of the lowest paths, and a lower one may exist. Moves between sites and conformers are taken to be faster than the step. One calculator jumped between all these structures, which is the likely cause of any warning on its trajectory's energy.", "known_errors": ["Against 15 barriers of small molecules on Ru, Rh, Ir and NiAl, derived from measurements (three are those of functionals that match molecular beams, one of them RPBE), the mean absolute error was 0.41 eV (46% of the mean size) in rev-vdW-DF2, 0.50 (55%) in r²SCAN+rVV10, 0.35 (39%) in optB88-vdW and 0.16 (18%) in RPBE. On average rev-vdW-DF2 put the 7 from the gas 0.56 eV (77%) too low, the 5 splittings on the surface 0.29 eV (31%) too low and the 3 recombinations 0.28 eV (22%) too high. In rev-vdW-DF2, 29 differences between them of over 0.2 eV (0.87 on average) were 58% off, and 86% had the right sign. So rev-vdW-DF2 missed our pass mark (0.2 eV and 25%, with differences under 50% off and 85% right in sign). RPBE met it. Trends between faces are barely tested. No measured case had a halogen, a precursor or a large ligand, or was on Mo or a silicide.", "A random 162 steps were searched again on PET-MAD alone, about three times as hard and from another seed. In rev-vdW-DF2 its top was over 0.1 eV lower (about 14% of a typical barrier) in 24, and that much higher in 11. Only 10 of the lower ones were converged saddles that lead to the products, and those were at most 0.5 eV lower.", "As a test of the program alone, VASP made r²SCAN+rVV10 single points on the same structures for 1099 steps of smaller fragments without spin. Its barriers differed from our DFT code's by a mean 0.004 eV (0.6% of their mean size), and by at most 0.03."], "outcome": "The top is a saddle that was converged on DFT's forces, with a negative curvature along its mode. DFT relaxations from its two sides gave the structures before and after it. Those could stop at 0.05 eV/Å, so either may be a shelf and no true minimum.", "top_above_the_reactants_eV": {"rev-vdW-DF2": 0.46, "r²SCAN+rVV10": 0.55, "optB88-vdW": 0.49, "RPBE": 0.61, "range": "0.15 eV, 28% of their mean size (0.09 eV without RPBE)"}, "reaction_energy_eV": {"rev-vdW-DF2": -0.67, "r²SCAN+rVV10": -0.77, "optB88-vdW": -0.67, "RPBE": -0.46, "range": "0.31 eV, 48% of their mean size (0.10 eV without RPBE)", "signs": "agree"}, "rates": {"about": "By transition-state theory, at kT/h over the highest in free energy of the top and the two sides, with no tunnelling, diffusion or count of equivalent paths. Where two fragments meet, a constant is per site, and is to be multiplied by both coverages. The adsorbate's atoms vibrate harmonically on a rigid slab, with imaginary modes and those under 50 cm⁻¹ raised to that, which understates the entropy of what is loosely bound.", "°C": [200, 300, 400], "forward": {"rev-vdW-DF2_zero_point_change_to_the_top_eV": -0.2, "rev-vdW-DF2_prefactor_over_the_top_at_300_°C_per_s": "1.4e+13", "log10_rate_constant_per_s": {"rev-vdW-DF2": [10.3, 10.9, 11.3], "r²SCAN+rVV10": [9.4, 10.1, 10.6], "optB88-vdW": [10.0, 10.6, 11.1], "RPBE": [8.8, 9.6, 10.2], "range": [1.5, 1.3, 1.1], "range_without_RPBE": [0.9, 0.8, 0.7]}}, "backward": {"rev-vdW-DF2_zero_point_change_to_the_top_eV": -0.07, "rev-vdW-DF2_prefactor_over_the_top_at_300_°C_per_s": "9.0e+12", "log10_rate_constant_per_s": {"rev-vdW-DF2": [1.6, 3.6, 5.1], "r²SCAN+rVV10": [-0.4, 2.0, 3.6], "optB88-vdW": [1.2, 3.3, 4.8], "RPBE": [2.3, 4.2, 5.5], "range": [2.7, 2.2, 1.9], "range_without_RPBE": [2.0, 1.6, 1.5]}}}, "in_rev-vdW-DF2": {"apart": {"CH3C(CH)OH*": "C to 2 Ru; C to 1 Ru; O to 1 Ru", "CH3C(CH)O*": "C to 2 Ru; O to 2 Ru", "H*": "H to 2 Ru"}, "along_the_path": {"before": {"eV_against_the_top_on_the_structures_mesh": -0.34, "parting_O8–H9_Å": 1.01, "bonded": "C to 2 Ru; C to 1 Ru; O to 1 Ru"}, "top": {"eV_against_the_top_on_the_structures_mesh": 0.0, "parting_O8–H9_Å": 1.36, "bonded": "C to 2 Ru; C to 1 Ru; O to 1 Ru; H to 1 Ru"}, "after": {"eV_against_the_top_on_the_structures_mesh": -0.9, "parting_O8–H9_Å": 2.71, "bonded": "C to 2 Ru; C to 1 Ru; O to 1 Ru; H to 3 Ru"}}, "at_the_top": {"bonds_to_the_slab_Å": {"C1–Ru(s)": [2.08, 2.17], "C3–Ru(s)": [2.34], "O8–Ru(s)": [2.1], "H9–Ru(s)": [1.87]}, "own_bonds_Å": {"C1–H2": 1.1, "C1–C3": 1.42, "C3–C4": 1.51, "C4–H5": 1.1, "C4–H6": 1.1, "C4–H7": 1.1, "C3–O8": 1.37}, "bader_charge_e": -0.56, "bader_charges_e": {"C1": -0.32, "H2": 0.03, "C3": 0.43, "C4": 0.04, "H5": 0.02, "H6": 0.03, "H7": 0.03, "O8": -1.0, "H9": 0.18}, "work_function_eV": {"clean": 4.87, "with_it": 4.58}, "d_band_centre_of_the_bonded_atoms_when_clean_eV": -1.42, "largest_move_of_a_slab_atom_Å": 0.1, "wavenumbers_cm-1": "1240i 89 108 152 175 230 282 351 483 525 599 730 766 839 909 986 994 1052 1212 1306 1349 1417 1431 2931 2965 3002 3042", "structure_Å": "C1 0.00 0.00 0.65; H2 -0.34 0.91 1.17; C3 0.67 -0.92 1.50; C4 0.99 -0.60 2.94; H5 1.05 0.49 3.10; H6 1.95 -1.05 3.23; H7 0.21 -1.02 3.59; O8 0.71 -2.27 1.26; H9 -0.25 -2.55 0.32; Ru(s) -0.31 -0.16 -1.40; Ru(s) 2.03 0.09 -0.11; Ru(s) 2.27 -2.58 -0.11; Ru(s) 0.00 -2.89 -1.50"}}, "run_times": ["a search for a fragment's poses with the learned potential PET-MAD (89 atoms): 464 s on 16 vCPUs (AMD EPYC).", "a search for a step's saddles with the learned potential PET-MAD (89 atoms): 450 s on 16 vCPUs (Intel Xeon).", "rev-vdW-DF2 search for a saddle and its ends in our DFT code, with the learned potential PET-MAD choosing the steps (89 atoms): 1,099 s on 16 vCPUs (AMD EPYC).", "rev-vdW-DF2 relaxation of a slab in our DFT code (80 atoms): 45 s on 16 vCPUs (AMD EPYC).", "rev-vdW-DF2 single point on a slab in our DFT code, with a search for lower electronic states, 3 runs (80 to 89 atoms): 31 to 612 s each on 16 vCPUs (AMD EPYC).", "r²SCAN+rVV10 single point on a slab in our DFT code, with a search for lower electronic states, 2 runs (80 to 89 atoms): 170 to 248 s each on 16 vCPUs (AMD EPYC).", "optB88-vdW single point on a slab in our DFT code, with a search for lower electronic states, 2 runs (80 to 89 atoms): 45 to 87 s each on 16 vCPUs (AMD EPYC).", "RPBE single point on a slab in our DFT code, with a search for lower electronic states, 2 runs (80 to 89 atoms): 39 to 66 s each on 16 vCPUs (AMD EPYC).", "searches for saddles and their ends with a learned potential, and not DFT (89 atoms): 25 s on one shared H100.", "rev-vdW-DF2 force constants of an adsorbate by finite differences in our DFT code, 2 runs (89 atoms): 599 to 1,094 s each on 16 vCPUs (AMD EPYC, Intel Xeon)."]}